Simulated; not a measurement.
{"reaction": "Si(SiCl3)(NMe2)3 → Si(NMe2)3 + SiCl3", "what": "Loss of SiCl3 from tris(dimethylamino)(trichlorosilyl)silane as a radical, in the gas", "ligands": {"SiCl3": "trichlorosilyl", "NMe2": "dimethylamido"}, "about": "Each species is calculated as one uncharged molecule in vacuum, in its lowest form found, whatever its form in a real solid, liquid or vapour. Molecules are chosen to fill series, and some have never been made.", "series": ["Loss of SiCl3 from M(SiCl3)(NMe2)3 as a radical, in the gas", "Loss of X from Si(NMe2)3X as a radical, in the gas", "Loss of SiCl3 from Si(SiCl3)Z3 as a radical, in the gas"], "method": {"program": "The DFT code, in Gaussian basis sets, with all electrons and scalar relativity (X2C).", "structures": "Shapes, conformers and spins were searched with the learned potential OrbMol-v2. The lowest few of each spin were then relaxed in PBE0-D3(BJ), which also gave the harmonic vibrations. That used x2c-TZVPPall on C and H, and the energies' basis on other atoms.", "energies": "Single points on those structures, each with a search for lower electronic states, in x2c-TZVPPall (quadruple zeta from K on) with added diffuse functions, and with no counterpoise correction. Open shells are unrestricted, and so is a singlet where that lowers it. Each species has the spin that is lowest in ωB97M-V, which is the main method. ωB97M(2) is a double hybrid.", "CCSD(T)": "On restricted Hartree–Fock orbitals, in x2c-TZVPPall, plus MP2's change on going to x2c-QZVPPall with added diffuse functions. Hf to Hg instead have cc-pwCVTZ-PP and cc-pwCVQZ-PP, with core potentials. The valence is correlated, with any shells just under it, and the rest is frozen. It isn't extrapolated to a complete basis.", "thermal_terms": "An ideal gas at 1 bar, of rigid rotors with PBE0-D3(BJ)'s unscaled harmonic vibrations. The entropy of modes under about 100 cm⁻¹ is damped by Grimme's formula. Only one conformer counts, so entropies and free energies of floppy molecules are rough. All the methods share these terms, and the spin–orbit shift.", "charges_and_bond_orders": "Intrinsic charges and spin populations come from the DFT code's own form of intrinsic atomic orbitals, and bond orders are Wiberg–Mayer indices in similar orbitals.", "spin_orbit_coupling": "Only degenerate radicals' first-order lowering is counted, from their PBE0 orbitals, or for a free atom from the DFT code's built-in PBE atom."}, "check_against_measurements": "On 36 measured main-group bond enthalpies (nearly all to H, halogens or alkyls, and none of them to Ga or In), ωB97M-V is off by a mean of 10 kJ/mol (3.1%), and passes the marks that were set beforehand. Its changes between like molecules are 18% off, and 40 of the 40 clear ones have the right sign. The other methods' mean errors are PBE0-D3(BJ) 4.7% on 39, r²SCAN-D4 5.4% on 39, ωB97M(2) 3.3%, CCSD(T) 3.3% on 38. Cases that the two ωB97M functionals were probably fitted to don't count for those.", "check_of_the_search": "Of 139 random reactions that were searched again, with 2.5 times the effort and other random starts, 0 of 263 species and 2 of 32 saddles came out over 4 kJ/mol lower. The largest fall in a barrier was 41 kJ/mol (13%). The reaction enthalpies moved by a mean of 0.1 kJ/mol (0.04%). That leaves out 1 whose repeat hadn't ended.", "products_less_reactants": {"enthalpy_at_298_K_kJ_per_mol": {"ωB97M-V": 360.5, "PBE0-D3(BJ)": 339.3, "r²SCAN-D4": 318.6, "ωB97M(2)": 355.5, "CCSD(T)": 351.9}, "agreement": "The 5 values agree on its sign. They span 42 kJ/mol, or 12% of ωB97M-V's.", "its_parts_kJ_per_mol": {"ωB97M-V electronic energy": 368.9, "spin–orbit shift": 0.0, "PBE0-D3(BJ) zero-point energy": -7.5, "heating to 298 K": -0.9}, "PBE0-D3(BJ)_entropy_at_298_K_J_per_mol_K": 197, "ωB97M-V_Gibbs_energy_at_1_bar_kJ_per_mol": {"298 K": 302, "500 K": 259, "700 K": 218}, "D3(BJ)_dispersion's_part_of_PBE0's_value_kJ_per_mol": 31.9}, "the_broken_bond_in_PBE0-D3(BJ)": {"ligand": "SiCl3", "distances_Å": {"Si–Si": 2.371}, "bond_order": 0.74, "relaxed_force_constant_N_per_m": 153, "ligand's_intrinsic_charge_e": -0.21, "ligand's_Bader_charge_e": -0.63, "electronic_energy_to_part_the_unrelaxed_fragments_kJ_per_mol": 356, "their_relaxation_afterwards_kJ_per_mol": {"the rest": -4, "the ligand": -5}}, "ceilings_on_the_rate": {"method": "A rough ceiling, as no path was searched: the equilibrium constant, times the rate at which the two products would rejoin if every collision of hard spheres 5 Å across did so, and at most kT/h. A barrier to rejoining, a change of spin or the need to line up makes the real rate lower, perhaps by powers of ten. It's the forward rate alone, in the high-pressure limit, so a small molecule at a reactor's pressure can be far slower, and a surface far faster. The rates aren't checked against measurements, and an error of 10 kJ/mol changes one 8-fold at 300 °C. The methods share their entropies, whose error can be tenfold too, and isn't in the spread.", "200 °C": {"log10_of_the_rate_per_s": {"ωB97M-V": -19.6, "PBE0-D3(BJ)": -17.3, "r²SCAN-D4": -15.0, "ωB97M(2)": -19.1, "CCSD(T)": -18.7}, "spread_across_methods_in_powers_of_ten": 4.6, "in_ωB97M-V": {"set_by": "the products' parting", "ΔH_kJ_per_mol": 358, "log10_of_the_prefactor_of_exp(−ΔH/RT)_per_s": 19.9}}, "300 °C": {"log10_of_the_rate_per_s": {"ωB97M-V": -12.6, "PBE0-D3(BJ)": -10.7, "r²SCAN-D4": -8.8, "ωB97M(2)": -12.2, "CCSD(T)": -11.9}, "spread_across_methods_in_powers_of_ten": 3.8, "in_ωB97M-V": {"set_by": "the products' parting", "ΔH_kJ_per_mol": 357, "log10_of_the_prefactor_of_exp(−ΔH/RT)_per_s": 19.9}}, "400 °C": {"log10_of_the_rate_per_s": {"ωB97M-V": -7.7, "PBE0-D3(BJ)": -6.1, "r²SCAN-D4": -4.5, "ωB97M(2)": -7.4, "CCSD(T)": -7.1}, "spread_across_methods_in_powers_of_ten": 3.2, "in_ωB97M-V": {"set_by": "the products' parting", "ΔH_kJ_per_mol": 355, "log10_of_the_prefactor_of_exp(−ΔH/RT)_per_s": 19.8}}}, "species": [{"species": "Si(SiCl3)(NMe2)3", "name": "tris(dimethylamino)(trichlorosilyl)silane", "formula": "C6H18Cl3N3Si2", "spin": "singlet", "starts_relaxed": {"by the learned potential": 32, "by DFT, until clearly higher": 2}, "in_PBE0-D3(BJ)": {"bonds_to_the_centre": [{"ligand": "SiCl3", "count": 1, "distances_Å": {"Si–Si": 2.371}, "bond_order": 0.74, "relaxed_force_constant_N_per_m": 153, "ligand's_intrinsic_charge_e": -0.21}, {"ligand": "NMe2", "count": 3, "distances_Å": {"Si–N": 1.705}, "bond_order": 0.85, "relaxed_force_constant_N_per_m": 442, "ligand's_intrinsic_charge_e": -0.33}], "angles_degrees": {"N–Si–N": [112], "N–Si–Si": [107]}, "centre's_charge_e": {"intrinsic": 1.2, "Bader": 2.93}, "dipole_moment_D": 3.87, "highest_filled_level_eV": -6.21, "orbital_gap_eV": 5.82, "zero_point_energy_kJ_per_mol": 670.8, "entropy_at_298_K_J_per_mol_K": 632, "strongest_harmonic_infrared_bands_[cm⁻¹,km/mol]": [[555, 240], [1024, 420], [1244, 211], [2994, 514], [3031, 192]], "atoms_Å": "Si 0.000 0.000 0.000; Cl 0.789 -3.059 -1.913; Si -0.439 -1.401 -1.862; Cl -2.377 -2.114 -1.865; Cl -0.175 -0.429 -3.663; C -0.339 -2.190 1.613; N 0.441 -1.020 1.294; C 1.634 -0.868 2.086; H -1.219 -2.256 0.968; H -0.695 -2.163 2.651; H 0.241 -3.110 1.478; H 2.299 -1.734 1.977; H 2.179 0.023 1.777; H 1.393 -0.767 3.152; C 1.233 2.476 -0.352; N 1.272 1.041 -0.454; C 2.459 0.521 -1.087; H 1.299 2.950 -1.340; H 0.304 2.795 0.119; H 2.068 2.855 0.253; H 2.574 0.908 -2.107; H 2.419 -0.569 -1.149; H 3.362 0.784 -0.522; C -2.095 0.903 1.603; N -1.438 0.857 0.323; C -2.161 1.512 -0.739; H -1.502 0.376 2.350; H -3.089 0.438 1.561; H -2.228 1.938 1.945; H -1.621 1.427 -1.685; H -2.293 2.582 -0.533; H -3.155 1.070 -0.883"}}, {"species": "Si(NMe2)3", "name": "tris(dimethylamido)silicon", "formula": "C6H18N3Si", "spin": "doublet", "⟨S²⟩_in_ωB97M-V": 0.752, "starts_relaxed": {"by the learned potential": 32, "by DFT, until clearly higher": 1}, "in_PBE0-D3(BJ)": {"bonds_to_the_centre": [{"ligand": "NMe2", "count": 3, "distances_Å": {"Si–N": 1.728}, "bond_order": 0.89, "relaxed_force_constant_N_per_m": 370, "ligand's_intrinsic_charge_e": -0.33}], "angles_degrees": {"N–Si–N": [108, 110]}, "centre's_charge_e": {"intrinsic": 1.02, "Bader": 2.32}, "centre's_intrinsic_spin_population": 0.68, "dipole_moment_D": 0.96, "highest_filled_level_eV": -4.45, "orbital_gap_eV": 3.3, "zero_point_energy_kJ_per_mol": 650.1, "entropy_at_298_K_J_per_mol_K": 510, "strongest_harmonic_infrared_bands_[cm⁻¹,km/mol]": [[1016, 439], [1243, 182], [1325, 171], [2982, 630], [3016, 274]], "atoms_Å": "Si 0.000 0.000 0.000; C -2.294 -1.256 -1.024; N -1.234 -1.208 -0.052; C -1.082 -2.426 0.703; H -3.261 -1.434 -0.537; H -2.355 -0.309 -1.560; H -2.146 -2.060 -1.758; H -0.238 -2.343 1.391; H -0.901 -3.293 0.054; H -1.980 -2.638 1.297; C 0.064 0.941 -2.590; N -0.280 1.191 -1.214; C -0.769 2.521 -0.964; H -0.813 1.019 -3.247; H 0.477 -0.064 -2.700; H 0.816 1.653 -2.955; H -0.973 2.652 0.098; H -1.700 2.715 -1.516; H -0.042 3.284 -1.272; C 1.098 1.516 2.009; N -0.021 0.727 1.562; C -1.047 0.552 2.556; H 1.855 1.578 1.225; H 1.572 1.080 2.899; H 0.791 2.539 2.265; H -0.662 0.051 3.454; H -1.862 -0.047 2.151; H -1.459 1.520 2.874"}}, {"species": "SiCl3", "name": "trichlorosilyl radical", "formula": "Cl3Si", "smiles": "Cl[Si](Cl)Cl", "spin": "doublet", "⟨S²⟩_in_ωB97M-V": 0.752}], "run_times": ["search over shapes, conformers and spins, with the learned potential OrbMol-v2, 3 runs (4 to 32 atoms): 11 to 337 s each on 4 vCPUs (AMD EPYC).", "PBE0-D3(BJ) relaxations and vibrations, in the DFT code, 2 runs (28 to 32 atoms): 95 to 354 s each on 16 vCPUs (AMD EPYC).", "single points in four functionals, with PBE0's charges and bond orders, in the DFT code, 2 runs (28 to 32 atoms): 55 to 199 s each on 16 vCPUs (AMD EPYC).", "PBE0-D3(BJ) relaxations and vibrations, in the DFT code (4 atoms): 72 s on 4 vCPUs (AMD EPYC).", "single points in four functionals, with PBE0's charges and bond orders, in the DFT code (4 atoms): 17 s on 4 vCPUs (AMD EPYC).", "CCSD(T) in a triple-zeta basis, and MP2 in a quadruple-zeta one, in the DFT code, 2 runs (28 to 32 atoms): 60 to 61 s each on one H200.", "CCSD(T) in a triple-zeta basis, and MP2 in a quadruple-zeta one, in the DFT code (4 atoms): 16 s on 8 vCPUs (AMD EPYC).", "PBE0-D3(BJ) single points of the two unrelaxed fragments, in the DFT code (28 atoms): 10 s on 8 vCPUs (AMD EPYC)."]}